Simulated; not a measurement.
{"formula": "CaMgAsI", "space_group": "R-3m", "property": "relaxed structure and formation energy", "method": {"name": "r²SCAN+rVV10", "program": "dft", "known_error": "On layered crystals in our tests, it missed measured formation enthalpies by 0.08 eV per atom and volumes by 1.9% on average. Its competing phases and elements may have used any of our builds. Put on one zero, their energies agreed within 0.13 meV per atom in nine of ten, but about one magnetic run in fifty ended in another state."}, "notes": ["A learned potential took the relaxation's first steps, and DFT finished it. No distortion of lower symmetry was looked for, except any that an order of spins or orbitals brings, so the crystal may be unstable against one.", "The values with spin–orbit coupling rest on a further run, with no atom moved. All the others leave it out.", "The hull is built from a list of measured and predicted phases of these elements, in the same method. Most of those were relaxed by a learned potential and then loosely by DFT, which in a few left the potential's cell as it was.", "Our list of phases has no other structure of this formula, so none was compared.", "The gap in r²SCAN+rVV10 is typically 20 to 30% too narrow, by our tests.", "With spin–orbit coupling a gap in r²SCAN+rVV10 is usually too narrow, so it needn't be nearer the real one than the gap without."], "structure": {"cell": {"a": 4.362, "c": 42.595}, "sites": [["Ca", "6c", 0, 0, 0.0832], ["Mg", "6c", 0, 0, 0.3111], ["As", "6c", 0, 0, 0.3748], ["I", "6c", 0, 0, 0.2075]], "relaxed_in": "r²SCAN+rVV10", "before_relaxation": {"source": "a calculated one from the Alexandria database", "space_group": "R-3m", "cell": {"a": 4.413, "c": 44.916}, "sites": [["Ca", "6c", 0, 0, 0.0796], ["Mg", "6c", 0, 0, 0.3121], ["As", "6c", 0, 0, 0.3732], ["I", "6c", 0, 0, 0.2132]]}}, "values": {"formation_energy_eV_per_atom": -1.398, "energy_above_hull_meV_per_atom": 5, "cohesive_energy_eV_per_atom": 3.53, "band_gap_eV": 2.21, "gap_is_direct": false, "least_direct_gap_eV": 2.87, "density_g_per_cm3": 3.78, "volume_Å3_per_atom": 29.24, "magnetic_order": "none", "formation_energy_with_spin_orbit_eV_per_atom": -1.391, "band_gap_with_spin_orbit_eV": 2.09, "least_direct_gap_with_spin_orbit_eV": 2.85, "dimensions_of_bonding": 2, "is_polar": false, "nearest_neighbours_Å": {"Mg–As": 2.65, "Ca–As": 3.08, "Ca–I": 3.11}, "neighbours": {"Ca": "3 As at 3.08 Å and 3 I at 3.11 Å [CaAs₃I₃ octahedron]", "Mg": "4 As (3 at 2.65 and 1 at 2.72 Å) [MgAs₄ tetrahedron]", "As": "4 Mg (3 at 2.65 and 1 at 2.72 Å) and 3 Ca at 3.08 Å", "I": "3 Ca at 3.11 Å"}, "shortest_distances_of_other_pairs_Å": {"Mg–Mg": 3.15, "Ca–Mg": 3.62}, "lowest_mixture_of_other_formulas": [{"formula": "CaMg2As2", "space_group": "P-3m1", "share_of_atoms": 0.625, "formation_energy_eV_per_atom": -1.136, "structure_is_from": "the Materials Project"}, {"formula": "CaI2", "space_group": "P-3m1", "share_of_atoms": 0.375, "formation_energy_eV_per_atom": -1.849, "structure_is_from": "the Materials Project"}], "energy_above_that_mixture_meV_per_atom": 5}, "notes_on_the_results": {"notes": ["Through its 3 As and 3 I, Ca shares edges with 6 Ca and 3 Mg, and corners with 6 Mg. Through its 4 As, Mg shares edges with 3 Ca and 3 Mg, and corners with 6 Ca and 6 Mg (Mg–As–Mg 111°).", "The strongest bonds, judged by their lengths, form layers, and the shortest contact between those is I–I at 4.29 Å.", "The formation energy is relative to fcc Ca, hcp Mg, grey As and solid I₂.", "No moments survive from a start with parallel spins.", "The band gap is indirect, from Γ to the zone-boundary point k = (0, 0.5, 1). The least direct gap lies at the zone-boundary point k = (0, 0.5, 1). Here k is in the reciprocal axes of the conventional cell."]}, "run_times": {"relaxation_and_ground_state": ["The learned potential PET-MAD, first guess at the structure, which DFT may not use (8 atoms): 10 s on 4 vCPUs (AMD EPYC).", "r²SCAN+rVV10 single point, 2 runs (8 atoms, 49 k-points): 4 s and 8 s (spin-polarised) on 4 vCPUs (AMD EPYC).", "r²SCAN+rVV10 relaxation (8 atoms, 49 k-points, 6 steps): 23 s on 4 vCPUs (Intel Xeon).", "r²SCAN+rVV10 relaxation (8 atoms, 196 k-points, 3 steps): 10 s on 16 vCPUs (Intel Xeon).", "r²SCAN+rVV10 single point with band energies, 2 runs (8 atoms, 49 k-points): 19 s (bands at 41 k-points) and 21 s (bands at 22 k-points) on 4 vCPUs.", "r²SCAN+rVV10+SOC single point with band energies, 2 runs (8 atoms, 49 k-points): 7 s (bands at 8 k-points) and 27 s (with a search for the band edges over many further k-points) on 16 vCPUs (Intel Xeon).", "Together these used 17 vCPU-minutes."]}}